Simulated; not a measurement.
{"formula": "LaY2Al3", "space_group": "P4/mmm", "property": "Bader charges", "method": {"name": "r²SCAN, with Bader's analysis of the density", "program": "our DFT code", "known_error": "In our tests on over 100 crystals, our DFT code's and VASP's mean charges of an element differed by 0.01 e in the median, and by about 0.3 e at most, in perchlorates, where our DFT code's match a calculation with all the electrons."}, "notes": ["Sites are numbered by element in the order of the structure's list, and are given only where an element's atoms differ by 0.05 e or more.", "A Bader charge is not an oxidation state: in a salt it's usually smaller, and in an alloy it also counts how the atoms share the space.", "Our own script averages the atoms' charges, and gives any maximum of the density on a bond between two like atoms of a non-metal or metalloid to those atoms.", "Electrons between the atoms, as in an electride, count as an atom's unless the density has a maximum there."], "structure": {"cell": {"a": 3.663, "c": 11.081}, "sites": [["La", "1a", 0, 0, 0], ["Y", "2g", 0, 0, 0.3406], ["Al", "1d", 0.5, 0.5, 0.5], ["Al", "2h", 0.5, 0.5, 0.1858]], "relaxed_in": "r²SCAN", "starting_structure": "a calculated one from the Alexandria database"}, "values": {"mean_charges_e": {"La": 1.06, "Y": 1.36, "Al": -1.26}, "charges_of_unlike_sites_e": {"Al1": -1.31, "Al2": -1.23}, "mean_basin_volumes_Å3": {"La": 25.2, "Y": 17.8, "Al": 29.3}}, "ground_state": {"method": "r²SCAN", "program": "our DFT code", "energy_above_hull_meV_per_atom": 53, "magnetic_order": "none"}, "run_times": {"this_property": ["Our DFT code, r²SCAN single point with Bader charges (6 atoms, 588 k-points): 13 s on 4 vCPUs (AMD EPYC)."]}}